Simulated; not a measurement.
{"formula": "Li6Co2O7", "space_group": "P-1", "property": "effective masses", "method": {"name": "r²SCAN+U without spin–orbit coupling or phonons, as the bare bands' conductivity masses, averaged over each edge's carriers at 300 K", "program": "The DFT code and BoltzTraP2 26.3.1"}, "notes": ["A carrier's mass is the harmonic mean over directions.", "The distance to the next band is the least at one k-point, among the states within 0.1 eV of the edge.", "The moments are held in their order, which a real crystal may have lost at 300 K. Another order, even of nearly the same energy, can halve or double a heavy mass.", "These masses can depend strongly on the U, and with the same U two codes differed by a quarter in one of our tests. Real carriers in such a crystal may hop as small polarons, which are left out.", "The remaining notes are on the crystal's structure and ground state.", "In our tests on oxides, the gap in r²SCAN with a U missed measured ones by 0.5 eV on average, and was about as often too wide as too narrow.", "r²SCAN+U can choose the wrong magnetic order, or give one to a crystal that really has none."], "caution": "Some of these results are doubtful; see the notes after them.", "structure": {"cell": {"a": 4.845, "b": 4.94, "c": 5.614, "alpha": 88.25, "beta": 73.31, "gamma": 79.48}, "sites": [["Li", "2i", 0.2649, 0.5772, 0.4416], ["Li", "2i", 0.2666, 0.1322, 0.1646], ["Li", "2i", 0.2816, 0.1356, 0.7038], ["Co", "2i", 0.2513, 0.6339, 0.9322], ["O", "1a", 0, 0, 0], ["O", "2i", -0.0036, 0.494, 0.2258], ["O", "2i", 0.4645, 0.7598, 0.6453], ["O", "2i", 0.4795, 0.714, 0.1211]], "relaxed_in": "r²SCAN+U (U = 2.3 eV on Co)", "starting_structure": "a calculated one from the Open Quantum Materials Database"}, "values": {"electron_mass_mₑ": 3.2, "electron_masses_by_direction_mₑ": {"at 6° from the normal to the ac plane": 1.3, "at 20° from the normal to the bc plane": 7.2, "at 11° from c": 18}, "electron_density_of_states_mass_mₑ": 6.4, "effective_density_of_conduction_states_at_300_K_per_cm3": 4e+20, "distance_to_the_next_conduction_band_of_its_spin_eV": 0.44, "hole_mass_mₑ": 3.7, "hole_masses_by_direction_mₑ": {"at 17° from [10−1]": 2.1, "at 19° from [01−1]": 5.6, "at 7° from [111]": 7.1}, "hole_density_of_states_mass_mₑ": 6.3, "effective_density_of_valence_states_at_300_K_per_cm3": 3.9e+20, "distance_to_the_next_valence_band_of_its_spin_eV": 0.0}, "ground_state": {"method": "r²SCAN+U", "program": "dft", "energy_above_hull_meV_per_atom": 47, "magnetic_order": "antiferromagnetic"}, "notes_on_the_results": {"notes": ["The gap of these bands, 1.14 eV, is well under HSE06's, 2.37, but HSE06 can overstate the gaps of such compounds, so either may be the nearer.", "The magnetic cell is twice as large as the crystal's primitive cell. That folds the bands, so the next band can be the same one, brought from another wavevector."], "on_the_method": {"known_error": "We have no test on magnets or on bands as narrow as its electrons' and holes', whose masses depend strongly on the functional and the U, and whose real carriers often hop as small polarons."}}, "run_times": {"this_property": ["r²SCAN+U single point with band energies, 6 runs (30 atoms, 160 k-points, spin-polarised): from 23 s (bands at 121 k-points) to 3.8 min (bands at 320 k-points) on 16 vCPUs, summing to 8.0 min.", "BoltzTraP2, band interpolation and Boltzmann transport (30 atoms, 16 bands, 640 irreducible k-points): 14 s on 4 vCPUs (AMD EPYC).", "Together these used 2.2 vCPU-hours."]}}